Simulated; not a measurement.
{"title": "Ligand's substitution by a radical, on hydroxylated α-Al₂O₃(0001), with 15.3 bridging OH per nm²: first AlMe₂Cl monomer binds at O–H and loses Me as CH₄; and in this step the radical OH replaces the grafted group's Cl, which leaves as a radical", "sort": "ligand's substitution by a radical", "process": "Steps of this sort occur in a plasma's half-cycle of atomic layer deposition. These molecules and this surface are one of many combinations that were calculated for comparison, and need not be a working process.", "equation": "O–AlMeCl* + OH → O–AlMe(OH)* + Cl", "notation": "A star marks what is bound to the surface. The atoms before a grafted atom count the surface's hydrogens that its ligands have taken, and it may be bonded to more. Me is methyl.", "surface": "hydroxylated α-Al₂O₃(0001), with 15.3 bridging OH per nm², carrying the product of O–H* + AlMe₂Cl → O–AlMeCl* + CH₄. Its Al atom is bonded to one O and two OH of the face's own", "molecules": ["AlMe₂Cl, chlorodimethylaluminium (DMAC)", "OH, hydroxyl radical"], "series": [{"series": "on several surfaces: first AlMe₂Cl monomer binds at X–H and loses Me as CH₄; and in this step the radical OH replaces the grafted group's Cl, which leaves as a radical", "what_changes": "the surface", "here": "hydroxylated α-Al₂O₃(0001), with 15.3 bridging OH per nm²"}, {"series": "on hydroxylated α-Al₂O₃(0001), with 15.3 bridging OH per nm²: first AlMe₂Cl monomer binds at O–H and loses Me as CH₄; and in this step the radical OH replaces the grafted group's L, which leaves as a radical", "what_changes": "which ligand L reacts", "here": "Cl"}, {"series": "on hydroxylated α-Al₂O₃(0001), with 15.3 bridging OH per nm²: first AlMe₂Cl monomer binds at O–H and loses Me as CH₄; and in this step the radical R replaces the grafted group's Cl, which leaves as a radical", "what_changes": "the radical R", "here": "OH"}], "method": {"slab": "The slab was cut from the bulk crystal, with 4 Al–O₃–Al layers, of which the lowest is held. Each outer Al was replaced by three H. Its back is bare and relaxed. The cell has r²SCAN+rVV10's own lattice constants. For this record DFT relaxed all but the 35 held atoms of the slab's 159 (Al₅₀CH₂₃O₈₄Cl), in a periodic cell of 12.58 by 12.58 Å at 120° (1.37 nm²) that is 22.5 Å high. Any DFT that went into making the slab beforehand, as for its lattice constants, was done in our DFT code, another plane-wave PAW code.", "dft": "Plane-wave PAW DFT in VASP 6.6.1, with a cutoff of 500 eV, the Γ point alone, Gaussian smearing of 0.01 eV and a dipole correction. Each gas is one molecule in a box, at the same cutoff. The PAW datasets are VASP's Al, C_GW_new, Cl_h, H_GW and O_GW_new, whose projectors are applied in real space on slabs. Structures were converged on r²SCAN+rVV10's own forces, to 0.03 eV/Å unless a doubt says otherwise, by our optimiser, in which a learned potential only chooses the next point. Each energy is then a single point from a fresh start, with its total moment held at a whole number. Where a closed shell on a slab had orbitals that polarise easily, or a narrow gap, a start with opposed moments was tried too, and a triplet if that won, if the gap was narrow or, in r²SCAN+rVV10, if one atom had filled and empty levels close together. A molecule with a small gap was tried at other total moments. Other methods began from r²SCAN+rVV10's moments, and on a slab kept an open shell's total. The lowest state is given, and that search can miss a lower one. The values in HSE06-D3(BJ), rev-vdW-DF2 and RPBE are such single points on r²SCAN+rVV10's structures, and not those methods' own minima or saddles. RPBE has no dispersion term, so can put a state that dispersion binds, as it does a large adsorbed molecule, far too high. Short launches in RPBE start each run, seed its spins, and print the charges of r²SCAN+rVV10's orbitals, which they then hold still. Their energies and forces, of which VASP can warn, aren't used.", "search": "The radical was set down by rule at the most open site, and the path was sought in DFT from there. A wider search, with a learned potential, gave no path that DFT followed without other bonds changing. Another path, or another reaction altogether, may exist.", "zero_point_terms": "They are harmonic, from the vibrations of 13 atoms at and around the reacting bonds, with all the others held. Each is for r²SCAN+rVV10's own states, and needn't suit a method whose value is between others. DFT's are from central differences of 0.03 Å, which soften the turning of an X–H, so that a free H₂'s or HF's reads up to about 200i cm⁻¹. "}, "known_errors": ["This sort of step hasn't been checked against measurements. Where 17 of our saddles' energies from the gas were set against experiments, mostly for small molecules on silicon and metals, r²SCAN+rVV10 was off by 0.38 eV on average (70% of their mean size), and too low in 16. On the same structures the error was 0.30 eV (55%) in rev-vdW-DF2, 0.28 eV (51%) in RPBE. These checks, and any counts of repeated searches, are from calculations in our DFT code, another code. On our DFT code's structures for 81 cases, VASP's barriers and energies differed from that code's by a mean 0.016 eV in r²SCAN+rVV10 (1.4% of their mean size), by 0.009 eV or less in HSE06-D3(BJ) and RPBE (under 1%), and by 0.031 eV in rev-vdW-DF2 (3%). In the 38 quickest of 64 cases that were repeated whole, r²SCAN+rVV10's values differed by a median 0.013 eV (1%). But three of those searches ended with another path or site, and had values up to fourfold, or 1.5 eV, apart.", "In our DFT code, a finer k-mesh moved barriers and reaction energies by under 0.01 eV on average (under 1%), and by 0.17 eV at most.", "Energies are electronic ones, extrapolated to no smearing, with no zero-point, thermal or entropy terms and no spin–orbit coupling. They hold for this slab and coverage, and the slab's size wasn't varied for this case."], "reacting_bonds": {"where_the_product's_search_began": "at the grafted Al", "bonds_to_form": ["Al154–O160"], "bonds_to_break": ["Al154–Cl159"]}, "outcome": "No path for this step was found, so the barrier is unknown. One search ended thus: “The path has a hump, at which no saddle was found.” The product is the lowest that a separate search with the potential found, relaxed by DFT.", "values": [{"quantity": "barrier", "definition": "No path was found.", "eV": null}, {"quantity": "reaction energy", "definition": "The energy of the products apart less that of the reactants apart. It's negative where the step releases energy.", "eV": {"r²SCAN+rVV10": -0.23, "HSE06-D3(BJ)": -0.14, "rev-vdW-DF2": -0.37, "RPBE": -0.29}, "agreement": "The slab's 3 methods with dispersion agree on the sign, and span 0.23 eV, or 100% of r²SCAN+rVV10's value. RPBE, without dispersion, has the same sign as r²SCAN+rVV10.", "zero_point_term_to_add_eV": {"r²SCAN+rVV10": 0.11}}], "notes": ["HSE06-D3(BJ)'s exact exchange is on VASP's coarser grid (PRECFOCK = Fast). "], "states": {"about": "All of these are r²SCAN+rVV10's, unless a key names another method. An atom's number is its place in the cell, and a bonded neighbour is any atom within about 1.3 times the sum of the covalent radii, which at a saddle can be a mere contact. Stiff vibrations are the harmonic ones above 1300 cm⁻¹, of the atoms around the reacting bonds alone. An atom's moment is that within its Voronoi cell. A slab's gap and edges are those of the whole thin slab at its k-points, surface states and underside included, so they aren't the material's own. Where a molecule has no bound empty level, its LUMO is a state of its box. The dipole is the whole cell's, and is positive where its positive end is on top. Bader's charges are from VASP's smooth valence density, in basins that critic2 found, and in tests lay up to 0.23 e from those of our DFT code (about 6% of Si's, and 10% of H's). ", "in_order": [{"state": "the surface before the step", "is": "a minimum", "lengths_Å": {"Al154–Cl159": 2.38}, "stiff_vibrations_per_cm": [1448, 1455, 2961, 3031, 3063, 3565, 3720], "bonded_neighbours_Å": {"Al154": "O128 1.74, O116 1.92, O124 2.05, C155 2.00, Cl159 2.38", "Cl159": "Al154 2.38"}, "bader_charges_e": {"Al154": 2.43, "Cl159": -0.82}, "gap_eV": {"r²SCAN+rVV10": 4.96, "HSE06-D3(BJ)": 5.56}, "band_edges_from_the_vacuum_eV": {"r²SCAN+rVV10": {"highest_filled": -6.27, "lowest_empty": -1.31}, "HSE06-D3(BJ)": {"highest_filled": -6.87, "lowest_empty": -1.31}}, "dipole_e_Å": -0.02}, {"state": "the arriving gas", "is": "a molecule of HO", "stiff_vibrations_per_cm": [3693], "bonded_neighbours_Å": {"O160": "H161 0.97"}, "bader_charges_e": {"O160": -0.61}, "moments_muB": {"molecule": 1.0, "O160": 0.95}, "homo_lumo_gap_eV": {"r²SCAN+rVV10": 2.33, "HSE06-D3(BJ)": 4.09}}, {"state": "the surface after the step", "is": "a minimum", "lengths_Å": {"Al154–O160": 1.83}, "stiff_vibrations_per_cm": [1454, 1462, 2959, 3022, 3031, 3573, 3737, 3881], "bonded_neighbours_Å": {"Al154": "O128 1.75, O160 1.83, O116 1.95, O124 2.10, C155 2.02", "O160": "H161 0.96, Al154 1.83"}, "bader_charges_e": {"Al154": 2.45, "O160": -1.45}, "gap_eV": {"r²SCAN+rVV10": 4.84, "HSE06-D3(BJ)": 5.43}, "band_edges_from_the_vacuum_eV": {"r²SCAN+rVV10": {"highest_filled": -5.7, "lowest_empty": -0.86}, "HSE06-D3(BJ)": {"highest_filled": -6.36, "lowest_empty": -0.93}}, "dipole_e_Å": 0.46}, {"state": "the leaving gas", "is": "an atom of Cl", "bonded_neighbours_Å": {"Cl159": "none"}, "bader_charges_e": {"Cl159": 0.0}, "moments_muB": {"molecule": 1.0, "Cl159": 1.0}}]}, "structures": {"about": "Positions in Å of the reacting groups and the atoms that hold them, with the vacuum along +z. The slab is periodic in its plane, so two bonded atoms may be printed a cell apart. The minima and saddles are r²SCAN+rVV10's.", "the surface before the step": "O116 6.00 5.22 12.78; O124 4.24 7.31 12.61; O128 3.20 4.67 12.61; Al154 4.31 5.53 13.64; C155 3.61 6.59 15.18; Cl159 5.07 3.90 15.19", "the surface after the step": "O116 6.01 5.21 12.71; O124 4.23 7.30 12.62; O128 3.19 4.67 12.60; Al154 4.32 5.47 13.66; C155 3.56 6.53 15.21; O160 5.06 4.17 14.70; H161 4.76 4.10 15.61"}, "run_times": ["search for the lowest product with the learned potential PET-MAD and D3(BJ), 2 runs (161 to 164 atoms): 300 to 659 s each on 16 vCPUs (AMD EPYC, Intel Xeon).", "first guesses at the step's saddles with the learned potential PET-MAD and D3(BJ) (164 atoms): 427 s on 16 vCPUs (AMD EPYC).", "relaxations with a learned potential, and not DFT (159 atoms): 46 s on one shared H100.", "checks of the proposed structures with the learned potential PET-MAD and D3(BJ) (164 atoms): 93 s on 8 vCPUs (AMD EPYC).", "r²SCAN+rVV10 relaxation in VASP, with the learned potential PET-MAD choosing the steps (154 atoms): 700 s on 16 vCPUs (AMD EPYC).", "r²SCAN+rVV10 single point in VASP, after a rough start in RPBE, 16 runs (154 to 161 atoms): 236 to 2,113 s each on 32 vCPUs (AMD EPYC, Intel Xeon).", "r²SCAN+rVV10 relaxation of a molecule in VASP, with the learned potential PET-MAD choosing the steps, 3 runs (1 to 10 atoms): 153 to 1,090 s each on 8 vCPUs (AMD EPYC).", "r²SCAN+rVV10 single point of a molecule in VASP, after a rough start in RPBE, 3 runs (1 to 10 atoms): 121 to 377 s each on 8 vCPUs (AMD EPYC).", "r²SCAN+rVV10 relaxation in VASP, with the learned potential PET-MAD choosing the steps, 12 runs (159 to 161 atoms): 463 to 8,377 s each on 32 vCPUs (AMD EPYC, Intel Xeon).", "relaxations with the learned potential PET-MAD and D3(BJ) (159 atoms): 209 s on 16 vCPUs (Intel Xeon).", "search for the step's paths with the learned potential PET-MAD and D3(BJ) (161 atoms): 6,474 s on 16 vCPUs (AMD EPYC).", "r²SCAN+rVV10 search for saddles and their ends in VASP, with the learned potential PET-MAD choosing the steps, 4 runs (161 atoms): 18,444 to 87,114 s each on 32 vCPUs (AMD EPYC, Intel Xeon).", "rev-vdW-DF2 single point in VASP, after a rough start in RPBE, 7 runs (159 to 161 atoms): 253 to 1,660 s each on 16 vCPUs (AMD EPYC, Intel Xeon).", "RPBE single point in VASP, after a rough start in RPBE, 7 runs (159 to 161 atoms): 161 to 820 s each on 16 vCPUs (AMD EPYC, Intel Xeon).", "HSE06-D3(BJ) single point in VASP, after a rough start in RPBE, 7 runs (159 to 161 atoms): 499 to 2,684 s each on 32 vCPUs (AMD EPYC, Intel Xeon).", "rev-vdW-DF2 single point of a molecule in VASP, after a rough start in RPBE, 2 runs (1 to 2 atoms): 167 to 171 s each on 8 vCPUs (AMD EPYC).", "RPBE single point of a molecule in VASP, after a rough start in RPBE, 2 runs (1 to 2 atoms): 65 to 95 s each on 8 vCPUs (AMD EPYC, Intel Xeon).", "HSE06-D3(BJ) single point of a molecule in VASP, after a rough start in RPBE, 2 runs (1 to 2 atoms): 84 to 87 s each on 8 vCPUs (AMD EPYC, Intel Xeon).", "r²SCAN+rVV10 force constants by finite differences in VASP, 7 runs (159 to 161 atoms): 6,150 to 11,617 s each on 32 vCPUs (AMD EPYC, Intel Xeon).", "r²SCAN+rVV10 force constants by finite differences in VASP, 2 runs (1 to 2 atoms): 604 to 963 s each on 8 vCPUs (Intel Xeon)."]}